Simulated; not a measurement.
{"material": "monolayer Bi₂Te₃ on Nb(100)", "family": "contacts to monolayer semiconductors", "design": {"channel": "Bi2Te3", "contact": "Nb", "face": "(100)"}, "system": "monolayer Bi₂Te₃ on Nb(100)", "channel": "Bi₂Te₃", "contact": "Nb", "contact_structure": "bcc", "contact_face": "(100)", "method": "One unstrained sheet on a slab of the contact, relaxed in r²SCAN+rVV10 by our DFT code, with 0.1 eV of Gaussian smearing, from a structure that the learned potential PET-MAD had chosen and relaxed. The Fermi level and the electrostatic potential are from r²SCAN+rVV10 single points in our DFT code. The work of separation is from r²SCAN+rVV10 single points on the whole and its two parts, in our DFT code. The free sheet's HSE06 band edges, from our DFT code, with spin–orbit shifts from HSE06 runs with and without the coupling in our DFT code, are placed by the electrostatic potential at the sheet's innermost atoms. The values are the cells' weighted mean. The check against measurements used spin–orbit shifts from r²SCAN+rVV10 in VASP, and wasn't repeated with the shifts that are used here.", "check_against_measurements": {"summary": "Against published spectra of 18 monolayers on clean conductors (such as those of Bruix et al.), hole barriers were 0.20 eV off (root mean square, and 0.64 at worst), and the change from one channel to another 0.13 eV off, while three monolayer transistors' electron barriers (Xing et al. and Liu et al.) were 0.16 to 0.63 eV under the calculated ones. The change from one contact to another is much less sure: in those spectra it was 0.23 eV off, no better than predicting no change (0.20), and in devices, mostly of thicker flakes that were calculated as one sheet, it was 0.34 eV off against 0.42, a gain that rests on one laboratory's series, with only 5 of 14 large calculated changes measured at half their size or more. One more measured contact gave no result, as its relaxation didn't settle. A later comparison, with one spectrum each of MoSSe, WSSe, PtTe₂, phosphorene, arsenene and PbI₂ (such as that of Sakano et al.), was worse: their hole barriers were 0.38 eV off (0.73 for phosphorene), and a change of channel 0.41 eV, against 0.73 for predicting none. Beyond those, only the dichalcogenides of Mo and W, PtSe₂, InSe and GaSe were compared. The other properties, the metallic compounds and most of the other contacts weren't.", "properties": {"electron barrier": {"bar": "missed, with an error of 0.23 eV in a change of contact in spectra, against 0.20 for predicting no change, though it met the bar in devices and, over all the spectra, for a change of channel", "least_change_taken_as_resolved": "0.45 eV"}, "hole barrier": {"bar": "missed, with an error of 0.23 eV in a change of contact in spectra, against 0.20 for predicting no change, though it met the bar in devices and, over all the spectra, for a change of channel", "least_change_taken_as_resolved": "0.45 eV"}}, "failed": {"a barrier's change between two contacts, against spectra": "an error in a change of 0.23 eV, against a bar of 0.40 and 0.20 for predicting no change, though it beat that against devices"}}, "limits": "This is an ideal, clean and static contact to an undoped sheet, unlike a metal that is evaporated straight onto one. The free sheet's edges are moved rigidly, which leaves out the contact's screening of the gap and the mixing of their states. Barriers read from transistors can be far lower. Only pure Fe, Co and Ni have spin, and no charge density wave is looked for, though a contact's free top layer can relax into one. The sheet can shift one thin slab's work function by up to about 0.3 eV.", "caution": "Some of these results are doubtful; see the notes after them.", "definitions": "The electron barrier is the sheet's conduction edge less the Fermi level, and the hole barrier the Fermi level less its valence edge. The spacing is between the two facing planes of atoms. The work of separation parts the two without letting either relax.", "free_sheet": {"structure": "quintuple layer", "lattice_A": [4.372, 4.372], "ionisation_energy_eV": 5.577, "electron_affinity_eV": 5.139}, "values": {"electron_barrier_eV": -0.599, "hole_barrier_eV": 1.036, "work_function_of_slab_underside_eV": 3.62, "vacuum_level_change_on_adding_sheet_eV": 1.081, "rigid_work_of_separation_J_per_m2": 4.235, "spacing_between_outer_planes_A": 1.781}, "cells": [{"contact_thickness": "5 planes", "contact_strains": [0.0278, -0.011], "area_A2": 165.54, "weight": 0.5, "values": {"electron_barrier_eV": -0.626, "hole_barrier_eV": 1.063, "work_function_of_slab_underside_eV": 3.611, "vacuum_level_change_on_adding_sheet_eV": 1.06, "rigid_work_of_separation_J_per_m2": 4.145, "spacing_between_outer_planes_A": 1.791}, "largest_force_eV_per_A": 0.033, "structure_from_learned_potential": {"cell_A": [[-0.0, 7.573, 0.0], [-21.86, 0.0, 0.0], [0.0, 0.0, 30.983]], "symbols": ["Bi", "Bi", "Te", "Te", "Te", "Bi", "Bi", "Te", "Te", "Te", "Bi", "Bi", "Te", "Te", "Te", "Bi", "Bi", "Te", "Te", "Te", "Bi", "Bi", "Te", "Te", "Te", "Bi", "Bi", "Te", "Te", "Te", "Bi", "Bi", "Te", "Te", "Te", "Bi", "Bi", "Te", "Te", "Te", "Bi", "Bi", "Te", "Te", "Te", "Bi", "Bi", "Te", "Te", "Te", "Nb", "Nb", "Nb", "Nb", "Nb", "Nb", "Nb", "Nb", "Nb", "Nb", "Nb", "Nb", "Nb", "Nb", "Nb", "Nb", "Nb", "Nb", "Nb", "Nb", "Nb", "Nb", "Nb", "Nb", "Nb", "Nb", "Nb", "Nb", "Nb", "Nb", "Nb", "Nb", "Nb", "Nb", "Nb", "Nb", "Nb", "Nb", "Nb", "Nb", "Nb", "Nb", "Nb", "Nb", "Nb", "Nb", "Nb", "Nb", "Nb", "Nb", "Nb", "Nb", "Nb", "Nb", "Nb", "Nb", "Nb", "Nb", "Nb", "Nb", "Nb", "Nb", "Nb", "Nb", "Nb", "Nb", "Nb", "Nb", "Nb", "Nb", "Nb", "Nb", "Nb", "Nb", "Nb"], "positions_A": [[-37.417, 5.928, 22.206], [-37.109, 6.687, 17.815], [-35.28, 7.37, 20.181], [-36.985, 5.385, 14.845], [-37.306, 8.584, 23.933], [-39.678, 9.713, 22.324], [-40.235, 11.39, 15.19], [-37.525, 11.042, 20.203], [-38.632, 8.394, 14.878], [-39.605, 12.397, 23.983], [-32.949, 6.035, 21.904], [-34.546, 8.12, 17.338], [-30.858, 7.191, 19.397], [-33.407, 5.423, 15.895], [-32.741, 8.627, 23.488], [-35.303, 9.836, 22.111], [-35.596, 11.478, 18.058], [-33.146, 11.14, 19.786], [-35.41, 9.833, 14.803], [-34.989, 12.461, 23.761], [-28.689, 5.984, 21.593], [-28.736, 8.553, 17.893], [-26.309, 7.322, 19.332], [-29.716, 5.051, 14.896], [-28.585, 8.498, 23.15], [-30.763, 9.664, 21.456], [-31.225, 11.427, 17.507], [-28.655, 11.15, 19.269], [-31.285, 8.504, 15.042], [-30.64, 12.2, 23.319], [-24.307, 6.022, 22.055], [-24.087, 8.683, 17.94], [-22.136, 7.458, 19.982], [-23.086, 6.351, 15.949], [-24.484, 8.677, 23.482], [-26.296, 9.887, 21.439], [-26.827, 14.557, 15.072], [-24.08, 11.262, 19.689], [-25.657, 10.767, 15.603], [-26.599, 12.245, 23.41], [-19.872, 6.032, 22.244], [-19.825, 7.48, 18.095], [-17.76, 7.311, 20.261], [-19.796, 6.812, 14.78], [-20.093, 8.668, 23.894], [-22.088, 10.025, 21.836], [-20.676, 12.195, 17.537], [-19.739, 11.154, 20.19], [-21.59, 9.886, 14.933], [-22.299, 12.426, 23.838], [-2.73, 5.89, 13.602], [-1.904, 3.114, 13.411], [-0.262, -0.017, 13.429], [-5.477, 4.415, 13.485], [-4.398, 1.573, 13.331], [-10.148, 6.069, 13.484], [-8.632, 2.953, 13.25], [-7.265, -0.028, 13.392], [-12.851, 4.622, 13.411], [-11.482, 1.512, 13.165], [-17.497, 6.061, 13.401], [-15.955, 3.084, 13.396], [-14.494, 0.049, 13.262], [-20.696, 4.546, 13.392], [-19.124, 1.602, 13.438], [-0.788, 5.301, 11.728], [-21.256, 2.28, 11.808], [-19.742, 6.836, 11.777], [-3.665, 3.797, 11.601], [-2.253, 0.755, 11.789], [-7.939, 5.294, 11.816], [-6.518, 2.254, 11.788], [-5.043, 6.771, 11.892], [-10.837, 3.79, 11.774], [-9.398, 0.706, 11.724], [-15.264, 5.314, 11.765], [-13.81, 2.322, 11.745], [-12.324, 6.829, 11.768], [-18.276, 3.802, 11.865], [-16.768, 0.774, 11.81], [-20.403, 4.544, 10.129], [-18.946, 1.514, 10.129], [-17.488, 6.058, 10.129], [-1.457, 3.029, 10.129], [0.0, 0.0, 10.129], [-5.829, 4.544, 10.129], [-4.372, 1.514, 10.129], [-2.915, 6.058, 10.129], [-8.744, 3.029, 10.129], [-7.287, 0.0, 10.129], [-13.116, 4.544, 10.129], [-11.659, 1.514, 10.129], [-10.202, 6.058, 10.129], [-16.031, 3.029, 10.129], [-14.574, 0.0, 10.129], [-18.217, 3.786, 8.443], [-16.76, 0.757, 8.443], [-15.302, 5.301, 8.443], [-21.132, 2.272, 8.443], [-19.674, 6.815, 8.443], [-3.643, 3.786, 8.443], [-2.186, 0.757, 8.443], [-0.729, 5.301, 8.443], [-6.558, 2.272, 8.443], [-5.101, 6.815, 8.443], [-10.93, 3.786, 8.443], [-9.473, 0.757, 8.443], [-8.015, 5.301, 8.443], [-13.845, 2.272, 8.443], [-12.388, 6.815, 8.443], [-16.031, 3.029, 7.0], [-14.574, 0.0, 7.0], [-13.116, 4.544, 7.0], [-18.946, 1.514, 7.0], [-17.488, 6.058, 7.0], [-1.457, 3.029, 7.0], [0.0, 0.0, 7.0], [-20.403, 4.544, 7.0], [-4.372, 1.514, 7.0], [-2.915, 6.058, 7.0], [-8.744, 3.029, 7.0], [-7.287, 0.0, 7.0], [-5.829, 4.544, 7.0], [-11.659, 1.514, 7.0], [-10.202, 6.058, 7.0]]}, "structure_after_dft": {"cell_A": [[-0.0, 7.573, 0.0], [-21.86, 0.0, 0.0], [0.0, 0.0, 30.983]], "symbols": ["Bi", "Bi", "Te", "Te", "Te", "Bi", "Bi", "Te", "Te", "Te", "Bi", "Bi", "Te", "Te", "Te", "Bi", "Bi", "Te", "Te", "Te", "Bi", "Bi", "Te", "Te", "Te", "Bi", "Bi", "Te", "Te", "Te", "Bi", "Bi", "Te", "Te", "Te", "Bi", "Bi", "Te", "Te", "Te", "Bi", "Bi", "Te", "Te", "Te", "Bi", "Bi", "Te", "Te", "Te", "Nb", "Nb", "Nb", "Nb", "Nb", "Nb", "Nb", "Nb", "Nb", "Nb", "Nb", "Nb", "Nb", "Nb", "Nb", "Nb", "Nb", "Nb", "Nb", "Nb", "Nb", "Nb", "Nb", "Nb", "Nb", "Nb", "Nb", "Nb", "Nb", "Nb", "Nb", "Nb", "Nb", "Nb", "Nb", "Nb", "Nb", "Nb", "Nb", "Nb", "Nb", "Nb", "Nb", "Nb", "Nb", "Nb", "Nb", "Nb", "Nb", "Nb", "Nb", "Nb", "Nb", "Nb", "Nb", "Nb", "Nb", "Nb", "Nb", "Nb", "Nb", "Nb", "Nb", "Nb", "Nb", "Nb", "Nb", "Nb", "Nb", "Nb", "Nb", "Nb", "Nb", "Nb", "Nb"], "positions_A": [[-37.496, 6.159, 22.243], [-37.038, 6.568, 17.866], [-35.369, 7.629, 20.292], [-37.008, 5.398, 14.894], [-37.426, 8.823, 24.017], [-39.741, 9.916, 22.371], [-40.096, 11.374, 15.204], [-37.58, 11.249, 20.326], [-38.634, 8.374, 14.931], [-39.745, 12.652, 23.964], [-33.097, 6.39, 22.081], [-34.412, 7.952, 17.409], [-31.131, 7.656, 19.58], [-33.449, 5.361, 15.923], [-32.771, 8.963, 23.651], [-35.386, 10.095, 22.245], [-35.604, 11.38, 18.142], [-33.267, 11.449, 19.942], [-35.413, 9.744, 14.902], [-35.12, 12.737, 23.902], [-28.739, 6.364, 21.573], [-29.631, 9.279, 17.685], [-26.332, 7.545, 19.246], [-29.89, 5.103, 14.924], [-28.518, 8.839, 23.194], [-30.776, 10.055, 21.709], [-31.122, 12.011, 17.878], [-28.529, 11.441, 19.365], [-31.384, 8.488, 14.916], [-30.628, 12.63, 23.418], [-24.399, 6.293, 21.681], [-24.068, 8.716, 17.855], [-22.053, 7.67, 19.766], [-23.215, 6.5, 15.925], [-24.438, 8.88, 23.308], [-26.264, 10.053, 21.276], [-26.902, 14.543, 15.111], [-24.09, 11.471, 19.558], [-25.48, 11.151, 14.947], [-26.579, 12.555, 23.173], [-19.919, 6.267, 22.142], [-19.682, 7.672, 18.02], [-17.682, 7.603, 20.206], [-19.823, 6.71, 14.809], [-20.214, 8.857, 23.812], [-22.148, 10.273, 21.679], [-20.672, 12.387, 17.56], [-19.673, 11.355, 20.118], [-21.401, 9.913, 14.977], [-22.353, 12.671, 23.559], [-2.807, 6.039, 13.478], [-1.512, 2.996, 13.175], [-0.242, -0.031, 13.43], [-5.789, 4.52, 13.336], [-4.357, 1.475, 13.275], [-10.279, 6.026, 13.431], [-8.715, 3.013, 13.196], [-7.303, -0.003, 13.342], [-12.899, 4.602, 13.442], [-11.597, 1.491, 13.115], [-17.47, 6.063, 13.316], [-15.909, 3.06, 13.434], [-14.519, 0.018, 13.224], [-20.482, 4.49, 13.219], [-19.06, 1.505, 13.436], [-0.758, 5.298, 11.763], [-21.158, 2.246, 11.761], [-19.711, 6.81, 11.78], [-3.664, 3.786, 11.749], [-2.214, 0.732, 11.76], [-8.009, 5.3, 11.779], [-6.548, 2.262, 11.798], [-5.094, 6.804, 11.823], [-10.904, 3.792, 11.756], [-9.436, 0.726, 11.736], [-15.27, 5.3, 11.786], [-13.832, 2.302, 11.76], [-12.361, 6.806, 11.744], [-18.221, 3.774, 11.843], [-16.762, 0.772, 11.813], [-20.403, 4.544, 10.136], [-18.946, 1.514, 10.136], [-17.488, 6.058, 10.136], [-1.457, 3.029, 10.136], [0.0, 0.0, 10.136], [-5.829, 4.544, 10.136], [-4.372, 1.514, 10.136], [-2.915, 6.058, 10.136], [-8.744, 3.029, 10.136], [-7.287, 0.0, 10.136], [-13.116, 4.544, 10.136], [-11.659, 1.514, 10.136], [-10.202, 6.058, 10.136], [-16.031, 3.029, 10.136], [-14.574, 0.0, 10.136], [-18.217, 3.786, 8.468], [-16.76, 0.757, 8.468], [-15.302, 5.301, 8.468], [-21.132, 2.272, 8.468], [-19.674, 6.815, 8.468], [-3.643, 3.786, 8.468], [-2.186, 0.757, 8.468], [-0.729, 5.301, 8.468], [-6.558, 2.272, 8.468], [-5.101, 6.815, 8.468], [-10.93, 3.786, 8.468], [-9.473, 0.757, 8.468], [-8.015, 5.301, 8.468], [-13.845, 2.272, 8.468], [-12.388, 6.815, 8.468], [-16.031, 3.029, 7.059], [-14.574, 0.0, 7.059], [-13.116, 4.544, 7.059], [-18.946, 1.514, 7.059], [-17.488, 6.058, 7.059], [-1.457, 3.029, 7.059], [0.0, 0.0, 7.059], [-20.403, 4.544, 7.059], [-4.372, 1.514, 7.059], [-2.915, 6.058, 7.059], [-8.744, 3.029, 7.059], [-7.287, 0.0, 7.059], [-5.829, 4.544, 7.059], [-11.659, 1.514, 7.059], [-10.202, 6.058, 7.059]]}}, {"contact_thickness": "6 planes", "contact_strains": [0.0278, -0.011], "area_A2": 165.54, "weight": 0.5, "values": {"electron_barrier_eV": -0.572, "hole_barrier_eV": 1.01, "work_function_of_slab_underside_eV": 3.628, "vacuum_level_change_on_adding_sheet_eV": 1.102, "rigid_work_of_separation_J_per_m2": 4.326, "spacing_between_outer_planes_A": 1.771}, "largest_force_eV_per_A": 0.031, "structure_from_learned_potential": {"cell_A": [[-0.0, 7.573, 0.0], [-21.86, 0.0, 0.0], [0.0, 0.0, 32.645]], "symbols": ["Bi", "Bi", "Te", "Te", "Te", "Bi", "Bi", "Te", "Te", "Te", "Bi", "Bi", "Te", "Te", "Te", "Bi", "Bi", "Te", "Te", "Te", "Bi", "Bi", "Te", "Te", "Te", "Bi", "Bi", "Te", "Te", "Te", "Bi", "Bi", "Te", "Te", "Te", "Bi", "Bi", "Te", "Te", "Te", "Bi", "Bi", "Te", "Te", "Te", "Bi", "Bi", "Te", "Te", "Te", "Nb", "Nb", "Nb", "Nb", "Nb", "Nb", "Nb", "Nb", "Nb", "Nb", "Nb", "Nb", "Nb", "Nb", "Nb", "Nb", "Nb", "Nb", "Nb", "Nb", "Nb", "Nb", "Nb", "Nb", "Nb", "Nb", "Nb", "Nb", "Nb", "Nb", "Nb", "Nb", "Nb", "Nb", "Nb", "Nb", "Nb", "Nb", "Nb", "Nb", "Nb", "Nb", "Nb", "Nb", "Nb", "Nb", "Nb", "Nb", "Nb", "Nb", "Nb", "Nb", "Nb", "Nb", "Nb", "Nb", "Nb", "Nb", "Nb", "Nb", "Nb", "Nb", "Nb", "Nb", "Nb", "Nb", "Nb", "Nb", "Nb", "Nb", "Nb", "Nb", "Nb", "Nb", "Nb", "Nb", "Nb", "Nb", "Nb", "Nb", "Nb", "Nb", "Nb", "Nb", "Nb", "Nb", "Nb", "Nb", "Nb", "Nb"], "positions_A": [[-25.677, 4.53, 23.909], [-25.32, 4.957, 19.494], [-23.665, 6.066, 21.792], [-25.355, 3.856, 16.463], [-25.67, 7.165, 25.645], [-27.974, 8.27, 23.957], [-28.573, 9.87, 16.763], [-25.837, 9.648, 21.926], [-27.035, 6.854, 16.581], [-27.913, 10.961, 25.619], [-21.285, 4.763, 23.347], [-22.72, 6.314, 18.883], [-19.334, 5.903, 20.996], [-21.723, 3.783, 17.503], [-21.065, 7.191, 25.155], [-23.616, 8.495, 23.915], [-23.934, 9.771, 19.709], [-21.534, 9.634, 21.468], [-23.796, 8.287, 16.488], [-23.294, 11.103, 25.437], [-16.977, 4.599, 23.009], [-16.65, 7.796, 17.507], [-14.604, 6.09, 21.131], [-18.026, 3.552, 16.546], [-16.865, 7.13, 24.86], [-18.956, 8.427, 23.287], [-19.346, 10.819, 19.769], [-16.933, 9.663, 21.062], [-19.67, 6.855, 16.573], [-18.954, 10.954, 24.882], [-12.636, 4.788, 23.646], [-12.334, 7.34, 19.839], [-10.303, 6.07, 21.656], [-11.518, 4.864, 17.604], [-12.734, 7.38, 25.193], [-14.639, 8.516, 23.189], [-15.065, 12.846, 17.268], [-12.4, 9.954, 21.39], [-13.796, 9.332, 17.241], [-14.932, 11.074, 24.993], [-8.155, 4.641, 23.901], [-8.033, 6.139, 19.746], [-6.004, 5.901, 21.881], [-8.257, 5.258, 16.419], [-8.43, 7.264, 25.51], [-10.425, 8.702, 23.51], [-8.876, 10.847, 19.212], [-8.042, 9.759, 21.824], [-9.951, 8.388, 16.578], [-10.576, 11.076, 25.451], [-2.876, 6.112, 14.917], [-1.214, 3.08, 15.053], [0.134, -0.006, 14.814], [-5.887, 4.552, 15.035], [-4.334, 1.54, 15.099], [-10.591, 6.03, 15.128], [-9.019, 2.995, 14.978], [-7.502, 0.039, 15.114], [-13.065, 4.444, 15.276], [-12.083, 1.59, 15.002], [-17.302, 5.93, 15.14], [-15.586, 2.828, 15.225], [-14.461, -0.196, 15.182], [-20.316, 4.473, 15.109], [-18.691, 1.378, 14.944], [-0.671, 5.309, 13.412], [-21.021, 2.243, 13.425], [-19.563, 6.742, 13.414], [-3.628, 3.791, 13.408], [-2.174, 0.81, 13.391], [-8.112, 5.314, 13.41], [-6.625, 2.266, 13.495], [-5.135, 6.832, 13.444], [-11.024, 3.785, 13.376], [-9.598, 0.739, 13.439], [-15.251, 5.214, 13.463], [-13.88, 2.248, 13.246], [-12.476, 6.818, 13.396], [-18.113, 3.741, 13.468], [-16.642, 0.689, 13.467], [-20.403, 4.544, 11.816], [-18.946, 1.514, 11.816], [-17.488, 6.058, 11.816], [-1.457, 3.029, 11.816], [0.0, 0.0, 11.816], [-5.829, 4.544, 11.816], [-4.372, 1.514, 11.816], [-2.915, 6.058, 11.816], [-8.744, 3.029, 11.816], [-7.287, 0.0, 11.816], [-13.116, 4.544, 11.816], [-11.659, 1.514, 11.816], [-10.202, 6.058, 11.816], [-16.031, 3.029, 11.816], [-14.574, 0.0, 11.816], [-18.217, 3.786, 10.103], [-16.76, 0.757, 10.103], [-15.302, 5.301, 10.103], [-21.132, 2.272, 10.103], [-19.674, 6.815, 10.103], [-3.643, 3.786, 10.103], [-2.186, 0.757, 10.103], [-0.729, 5.301, 10.103], [-6.558, 2.272, 10.103], [-5.101, 6.815, 10.103], [-10.93, 3.786, 10.103], [-9.473, 0.757, 10.103], [-8.015, 5.301, 10.103], [-13.845, 2.272, 10.103], [-12.388, 6.815, 10.103], [-16.031, 3.029, 8.455], [-14.574, 0.0, 8.455], [-13.116, 4.544, 8.455], [-18.946, 1.514, 8.455], [-17.488, 6.058, 8.455], [-1.457, 3.029, 8.455], [0.0, 0.0, 8.455], [-20.403, 4.544, 8.455], [-4.372, 1.514, 8.455], [-2.915, 6.058, 8.455], [-8.744, 3.029, 8.455], [-7.287, 0.0, 8.455], [-5.829, 4.544, 8.455], [-11.659, 1.514, 8.455], [-10.202, 6.058, 8.455], [-13.845, 2.272, 7.0], [-12.388, 6.815, 7.0], [-10.93, 3.786, 7.0], [-16.76, 0.757, 7.0], [-15.302, 5.301, 7.0], [-21.132, 2.272, 7.0], [-19.674, 6.815, 7.0], [-18.217, 3.786, 7.0], [-2.186, 0.757, 7.0], [-0.729, 5.301, 7.0], [-6.558, 2.272, 7.0], [-5.101, 6.815, 7.0], [-3.643, 3.786, 7.0], [-9.473, 0.757, 7.0], [-8.015, 5.301, 7.0]]}, "structure_after_dft": {"cell_A": [[-0.0, 7.573, 0.0], [-21.86, 0.0, 0.0], [0.0, 0.0, 32.645]], "symbols": ["Bi", "Bi", "Te", "Te", "Te", "Bi", "Bi", "Te", "Te", "Te", "Bi", "Bi", "Te", "Te", "Te", "Bi", "Bi", "Te", "Te", "Te", "Bi", "Bi", "Te", "Te", "Te", "Bi", "Bi", "Te", "Te", "Te", "Bi", "Bi", "Te", "Te", "Te", "Bi", "Bi", "Te", "Te", "Te", "Bi", "Bi", "Te", "Te", "Te", "Bi", "Bi", "Te", "Te", "Te", "Nb", "Nb", "Nb", "Nb", "Nb", "Nb", "Nb", "Nb", "Nb", "Nb", "Nb", "Nb", "Nb", "Nb", "Nb", "Nb", "Nb", "Nb", "Nb", "Nb", "Nb", "Nb", "Nb", "Nb", "Nb", "Nb", "Nb", "Nb", "Nb", "Nb", "Nb", "Nb", "Nb", "Nb", "Nb", "Nb", "Nb", "Nb", "Nb", "Nb", "Nb", "Nb", "Nb", "Nb", "Nb", "Nb", "Nb", "Nb", "Nb", "Nb", "Nb", "Nb", "Nb", "Nb", "Nb", "Nb", "Nb", "Nb", "Nb", "Nb", "Nb", "Nb", "Nb", "Nb", "Nb", "Nb", "Nb", "Nb", "Nb", "Nb", "Nb", "Nb", "Nb", "Nb", "Nb", "Nb", "Nb", "Nb", "Nb", "Nb", "Nb", "Nb", "Nb", "Nb", "Nb", "Nb", "Nb", "Nb", "Nb", "Nb"], "positions_A": [[-25.754, 4.546, 23.926], [-25.405, 4.906, 19.539], [-23.729, 6.026, 21.852], [-25.355, 3.854, 16.531], [-25.752, 7.221, 25.676], [-28.052, 8.345, 24.049], [-28.458, 9.886, 16.871], [-25.92, 9.654, 22.004], [-26.975, 6.842, 16.593], [-28.055, 11.082, 25.628], [-21.32, 4.776, 23.409], [-22.779, 6.27, 18.966], [-19.442, 5.93, 21.063], [-21.798, 3.755, 17.566], [-21.109, 7.202, 25.183], [-23.676, 8.505, 23.937], [-24.003, 9.735, 19.789], [-21.588, 9.643, 21.477], [-23.806, 8.242, 16.579], [-23.376, 11.103, 25.462], [-17.016, 4.606, 22.97], [-16.708, 8.27, 16.8], [-14.653, 6.009, 20.879], [-18.29, 3.699, 16.58], [-16.825, 7.136, 24.743], [-19.002, 8.428, 23.307], [-19.405, 10.875, 19.8], [-17.034, 9.646, 21.007], [-19.86, 6.952, 16.649], [-18.943, 10.974, 24.887], [-12.742, 4.739, 23.31], [-12.391, 7.232, 19.545], [-10.367, 6.1, 21.405], [-11.498, 5.016, 17.576], [-12.761, 7.328, 24.926], [-14.633, 8.471, 22.933], [-15.124, 12.933, 16.8], [-12.423, 9.926, 21.186], [-13.618, 9.689, 16.689], [-14.922, 10.994, 24.779], [-8.226, 4.704, 23.806], [-7.957, 6.25, 19.737], [-5.991, 6.033, 21.889], [-8.169, 5.232, 16.468], [-8.562, 7.293, 25.452], [-10.478, 8.722, 23.301], [-8.902, 10.942, 19.221], [-7.982, 9.794, 21.753], [-9.733, 8.412, 16.74], [-10.69, 11.109, 25.184], [-2.855, 6.065, 14.937], [-1.261, 3.044, 15.08], [0.026, -0.016, 14.817], [-5.827, 4.546, 15.021], [-4.291, 1.531, 15.089], [-10.42, 6.112, 15.106], [-8.854, 2.986, 14.961], [-7.409, 0.018, 15.119], [-12.909, 4.467, 15.12], [-11.644, 1.491, 14.872], [-17.542, 6.018, 15.094], [-15.933, 3.025, 15.12], [-14.414, -0.039, 14.995], [-20.538, 4.572, 15.095], [-19.017, 1.535, 14.968], [-0.711, 5.287, 13.384], [-21.112, 2.284, 13.395], [-19.647, 6.804, 13.41], [-3.615, 3.782, 13.424], [-2.188, 0.783, 13.397], [-8.058, 5.308, 13.432], [-6.568, 2.271, 13.476], [-5.115, 6.823, 13.459], [-10.941, 3.795, 13.389], [-9.484, 0.743, 13.394], [-15.276, 5.282, 13.496], [-13.841, 2.265, 13.416], [-12.395, 6.786, 13.39], [-18.209, 3.797, 13.458], [-16.742, 0.755, 13.507], [-20.403, 4.544, 11.856], [-18.946, 1.514, 11.856], [-17.488, 6.058, 11.856], [-1.457, 3.029, 11.856], [0.0, 0.0, 11.856], [-5.829, 4.544, 11.856], [-4.372, 1.514, 11.856], [-2.915, 6.058, 11.856], [-8.744, 3.029, 11.856], [-7.287, 0.0, 11.856], [-13.116, 4.544, 11.856], [-11.659, 1.514, 11.856], [-10.202, 6.058, 11.856], [-16.031, 3.029, 11.856], [-14.574, 0.0, 11.856], [-18.217, 3.786, 10.145], [-16.76, 0.757, 10.145], [-15.302, 5.301, 10.145], [-21.132, 2.272, 10.145], [-19.674, 6.815, 10.145], [-3.643, 3.786, 10.145], [-2.186, 0.757, 10.145], [-0.729, 5.301, 10.145], [-6.558, 2.272, 10.145], [-5.101, 6.815, 10.145], [-10.93, 3.786, 10.145], [-9.473, 0.757, 10.145], [-8.015, 5.301, 10.145], [-13.845, 2.272, 10.145], [-12.388, 6.815, 10.145], [-16.031, 3.029, 8.518], [-14.574, 0.0, 8.518], [-13.116, 4.544, 8.518], [-18.946, 1.514, 8.518], [-17.488, 6.058, 8.518], [-1.457, 3.029, 8.518], [0.0, 0.0, 8.518], [-20.403, 4.544, 8.518], [-4.372, 1.514, 8.518], [-2.915, 6.058, 8.518], [-8.744, 3.029, 8.518], [-7.287, 0.0, 8.518], [-5.829, 4.544, 8.518], [-11.659, 1.514, 8.518], [-10.202, 6.058, 8.518], [-13.845, 2.272, 7.097], [-12.388, 6.815, 7.097], [-10.93, 3.786, 7.097], [-16.76, 0.757, 7.097], [-15.302, 5.301, 7.097], [-21.132, 2.272, 7.097], [-19.674, 6.815, 7.097], [-18.217, 3.786, 7.097], [-2.186, 0.757, 7.097], [-0.729, 5.301, 7.097], [-6.558, 2.272, 7.097], [-5.101, 6.815, 7.097], [-3.643, 3.786, 7.097], [-9.473, 0.757, 7.097], [-8.015, 5.301, 7.097]]}}], "notes_on_the_results": {"notes": ["in the first cell, the atoms of the sheet's lowest plane lie from 1.49 to 2.60 Å over the contact's top plane, and the barriers are means over places that differ by up to 0.74 eV", "in the second cell, the atoms of the sheet's lowest plane lie from 1.44 to 2.55 Å over the contact's top plane, and the barriers are means over places that differ by up to 0.78 eV", "a negative electron barrier means that there is none, and its size is overstated, by up to 0.79 eV, since in the slab's own method, which has no spin–orbit coupling, that band begins to fill so much later", "a bond in the sheet has changed by over 10%, so the barriers only say where the free sheet's edges would lie"]}, "run_times": ["starting structure from the learned potential PET-MAD, 2 runs (125 to 140 atoms): 131 to 170 s each on 16 vCPUs (AMD EPYC).", "r²SCAN+rVV10 relaxation in our DFT code, 3 runs (125 to 140 atoms): 4,067 to 5,563 s each on 60 vCPUs (AMD EPYC, Intel Xeon).", "r²SCAN+rVV10 single point in our DFT code, 2 runs (125 to 140 atoms): 260 to 332 s each on 60 vCPUs (AMD EPYC).", "r²SCAN+rVV10 single points on the whole and its two parts in our DFT code, 2 runs (125 to 140 atoms): 1,023 to 2,114 s each on 60 vCPUs (AMD EPYC, Intel Xeon).", "HSE06 run on the free sheet of Bi₂Te₃ for its spin–orbit shifts, without the coupling, started from r²SCAN, in our DFT code (5 atoms): 61 s on 16 vCPUs (Intel Xeon).", "HSE06 run on the free sheet of Bi₂Te₃ for its spin–orbit shifts, with the coupling, started from r²SCAN, in our DFT code (5 atoms): 1,877 s on 16 vCPUs (Intel Xeon)."]}